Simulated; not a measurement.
{"formula": "CoNiZnGe", "space_group": "F-43m", "property": "plasma frequency and Fermi velocity", "method": {"name": "r²SCAN", "program": "The DFT code and BoltzTraP2 26.3.1", "known_error": "In our tests on 28 metals, its plasma frequencies missed the measured ones by 13% in the median and were mostly too high, most of all in the magnets Fe and FeSn, at 1.7 and 2.6 times the measured."}, "notes": ["BoltzTraP2 interpolated the bands from 145 irreducible k-points. The sums over the Fermi surface are at 300 K, without spin–orbit coupling. The plasma frequency is Drude's, unscreened. All electrons are taken to have one mean free path λ, which isn't calculated. Correlations that make electrons heavier are left out.", "These are the figures of the magnetic order that is given, and can change much with that order.", "The remaining notes are on the crystal's structure and ground state.", "r²SCAN puts the magnetic metals Cr, Fe and Co too low in energy beside many of their compounds, so one that has been made can seem unstable, most of all where that element is among its competing phases.", "r²SCAN can give a metal moments that are too large, or that the real one lacks, and can choose the wrong order."], "structure": {"cell": {"a": 5.742}, "sites": [["Co", "4a", 0, 0, 0], ["Ni", "4b", 0.5, 0.5, 0.5], ["Zn", "4c", 0.25, 0.25, 0.25], ["Ge", "4d", 0.75, 0.75, 0.75]], "relaxed_in": "r²SCAN", "starting_structure": "a calculated one from the Alexandria database"}, "values": {"plasma_frequency_eV": 6.15, "rms_fermi_velocity_1e5_m_per_s": 8.12, "resistivity_times_mean_free_path_1e-16_ohm_m2": 10.9, "spin_polarisation_of_current_percent": 60}, "ground_state": {"method": "r²SCAN", "program": "dft", "energy_above_hull_meV_per_atom": 51, "magnetic_order": "ferromagnetic"}, "notes_on_the_results": {"notes": ["The mean plasma frequency is 5.50 eV for the majority spin and 2.76 eV for the minority spin, which add in squares. In these sums the two spins have 0.15 and 0.11 states per eV and atom, with root-mean-square velocities of 9.44 and 5.70 × 10⁵ m/s. With one relaxation time, the current's spin polarisation is 60%, in favour of the majority spin.", "The remaining notes are on the crystal's structure and ground state.", "The crystal's relaxation began in space group I-4m2 with 4 atoms in the primitive cell, and ended within 0.03 Å of the higher symmetry of space group F-43m."]}, "run_times": {"this_property": ["r²SCAN single point with band energies, 3 runs (4 atoms, 16×16×16 k-mesh, spin-polarised): from 21 s (bands at 72 k-points) to 37 s (bands at 320 k-points) on 4 vCPUs (AMD EPYC), summing to 84 s.", "BoltzTraP2, band interpolation and Boltzmann transport, 2 runs (4 atoms, 7 bands): 14 s (72 irreducible k-points) and 16 s (145 irreducible k-points) on 4 vCPUs (Intel Xeon).", "Together these used 7.6 vCPU-minutes."]}}